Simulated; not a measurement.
{"formula": "NpCu2Ge2", "space_group": "I4/mmm", "property": "Mössbauer parameters", "of": {"nucleus": "237Np"}, "method": {"name": "r²SCAN", "program": "dft", "known_error": "In our tests its isomer shifts missed 6 measured ones by 6 mm/s on average, of a range of 92."}, "notes": ["The parameters are for atoms at rest. They are calculated with harder PAW data than usual. Velocities are for the γ ray of 59.54 keV. The coupling is eQVzz, for the ground level's tabulated quadrupole moment Q of +3886 mb (Stone, IAEA, INDC(NDS)-0833, 2021).", "The isomer shift is against NpAl₂, from the density at the nucleus by a straight line that is fitted to the measured shifts of 6 sites. So few sites, of which only one is in a metal, make the known error itself unsure. The one of Np(VI) was missed by 16 mm/s when it was left out of the fit. We haven't compared this nucleus's calculated couplings with measured ones.", "Spin–orbit coupling is left out, which can move the gradients at and beside Np. In our tests it moved some heavy elements' by next to nothing, and Bi's in Bi₂Se₃ by over half.", "The gradients are those of the magnetic state, whose order, uneven filling of the orbitals or slight distortion can give a site a gradient or an asymmetry that the structure's symmetry forbids.", "The remaining notes are on the crystal's structure and ground state.", "A partly filled 5f shell has several states in r²SCAN, and a calculation can end in one that is up to 0.1 eV per atom above the lowest, with another gap and another ranking of the magnetic orders. In our tests, r²SCAN's volumes for metals with moments on uranium, plutonium or americium ran from 6% too small to 15% too large.", "The ground state's moments on neptunium are the spins alone, without the orbital moments that spin–orbit coupling brings. The real moments on neptunium, and their order, may be quite different, and in many such metals they vanish.", "DFT can miss strong correlation in the 5f bands of neptunium, so the real states at the Fermi level may be quite different.", "r²SCAN can give a metal moments that are too large, or that the real one lacks, and can choose the wrong order."], "caution": "The crystal's structure or ground state is in some doubt; see the notes after the results.", "values": {"sites": {"Np": {"isomer_shift_mm_per_s": 21, "quadrupole_coupling_mm_per_s": null}}}, "structure": {"cell": {"a": 4.09, "c": 10.265}, "sites": [["Np", "2a", 0, 0, 0], ["Cu", "4d", 0, 0.5, 0.25], ["Ge", "4e", 0, 0, 0.3784]], "relaxed_in": "r²SCAN", "starting_structure": "a calculated one from the Materials Project"}, "ground_state": {"method": "r²SCAN", "program": "dft", "energy_above_hull_meV_per_atom": 0, "magnetic_order": "antiferromagnetic"}, "notes_on_the_results": {"notes": ["At Np the calculation gives a quadrupole coupling eQVzz of −13.86 mm/s, from Vzz = −7.08 at right angles to c and η = 0.21, with Vzz in 10²¹ V/m².", "No quadrupole coupling is given as a value, since the f shell may be partly filled, and this calculation can't be relied on for which of its orbitals are filled.", "No hyperfine field is given, since at Np it usually comes mostly from the 5f electrons' orbital moment, which needs spin–orbit coupling.", "The remaining notes are on the crystal's structure and ground state.", "In its magnetic order, a distortion shifts atoms by up to 0.02 Å, which is averaged out in the structure that is given."]}, "run_times": {"this_property": ["r²SCAN single point with electric field gradients (10 atoms, 2,304 k-points, spin-polarised, 800 eV cutoff): 3.8 min on 32 vCPUs (AMD EPYC).", "r²SCAN single point with electric field gradients (10 atoms, 1,152 k-points, spin-polarised, 800 eV cutoff): 6.8 min on 16 vCPUs (AMD EPYC).", "Together these used 3.8 vCPU-hours."]}}